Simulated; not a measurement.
{"material": "amorphous SiO₂/largely crystalline HfO₂ with an oxide layer of 50% Ca and 50% Ta", "family": "dipole layers between amorphous silica and largely crystalline hafnia", "design": {"dopant": "Ta", "codopant": "Ca", "share": 50}, "added_cations_1e14_per_cm2": {"Ca": 3.63, "Ta": 3.63}, "method": "Learned potentials made this structure. NEP89 quenched the two films, and PET-MAD relaxed them, and then, with every mass set to 25 u, melted the middle of the stack at 5000 K, held it at 3200 K for 4.5 ps, cooled it to 1400 K in 9 ps and then to 100 K, and relaxed it. r²SCAN at 500 eV (PAW, Γ point, dipole correction) then relaxed it for up to 12 steps, towards 0.12 eV/Å. Atoms tagged 0 stayed where the potentials put them, and those tagged 2 moved as one body. The undoped stacks' and crystalline oxides' values were calculated beforehand in the DFT code, with the same PAW files. A threshold shift is the vacuum step of a blank, which is the same stack with a layer of HfO₂, less this stack's.", "check_against_measurements": "This method missed its check: for six elements, differences between mean shifts were 0.32 V off, where 0.25 was allowed and predicting no change gives 0.44. That supports a large change's direction, and not its size. The other quantities are unchecked. No measured shift was compared for Ca.", "limits": "There is no silicon channel, gate metal or fixed charge, and the layer was put at the interface by hand. The potentials have no explicit long-range electrostatics. PET-MAD's energies favour large dipoles more than r²SCAN's do, so it probably exaggerates differences between layers. The slab's free faces can set its gap. The melt's height is fixed by an assumed volume for each oxide, which the added thickness mostly repeats.", "note": "This is one small glass. Its step scatters from glass to glass by 0.6 to 1.2 V, depending on the layer, so only the mean of many is a prediction. A state's shares are as the DFT code divides it among the atoms, and another division would give other shares.", "zero_of_the_shifts": "The blank only adds HfO₂ to HfO₂, which should shift nothing, yet its vacuum step lies 0.26 ± 0.05 V from that of the stack with no layer, for an unknown cause. So the zero of these shifts is unsure by about that much, and those from the blank were mostly more negative than the measured ones.", "threshold_shift_of_all_cells_V": {"mean": -0.554, "standard_error": 0.076, "cells": 128, "mean_from_the_stack_with_no_layer": -0.289}, "r2SCAN": {"vacuum_step_hafnia_less_silica_eV": -0.551, "slab_gap_eV": 4.209, "highest_filled_state_shares": {"Si": 0.0, "O": 0.93, "Hf": 0.06, "Ca": 0.0, "Ta": 0.0}, "lowest_empty_state_shares": {"Si": 0.0, "O": 0.35, "Hf": 0.05, "Ca": 0.01, "Ta": 0.59}, "threshold_shift_V": -1.541, "largest_force_left_eV_per_angstrom": 0.071, "dopants": {"Ca": {"effective_coordination_number": 4.2, "oxygen_bond_angstrom": 2.335, "share_of_its_oxygens_on_Si": 0.69, "share_of_its_oxygens_on_Hf": 0.31}, "Ta": {"effective_coordination_number": 4.93, "oxygen_bond_angstrom": 1.921, "share_of_its_oxygens_on_Si": 0.17, "share_of_its_oxygens_on_Hf": 0.61}}, "Si_O_Si_bridges": 43, "oxygens_on_one_Si": 10, "O_O_bonds": 0}, "structure_from_the_learned_potentials": {"cell_angstrom": [10.5, 10.5, 29.0], "elements": "Si O Si Si Si O O O O Si O O Si O O O O O Si O O Si O O Si Si O Si O Si O O O O Si O O Si O Si O O O Si Si O Si Si Si O Si O O O Si O O O O O O O O Si O O O O O Si O O O Hf Hf Hf Hf Hf Hf O Hf O Hf O O O O O Hf Hf O O O O Hf O O O Hf O O O O O Hf O O O O Hf Hf Hf Hf O O O O O O O O Hf O Hf O O O Hf O O O O Hf O O O O Hf O Hf O O Hf O O O O Ca O Ca O O Ta O Ca O O Ta O O Ca Ta O Ta O O", "tags": "1111011000111011111000110010011000100100011110010011110001100100001101111212212111112121222112222111121212112122121122111121122111221122222212221111111111111111111111", "positions_angstrom": [[9.316, 8.492, 11.703], [9.112, 10.069, 11.772], [6.456, 7.859, 11.694], [2.642, 7.881, 9.265], [8.864, 7.868, 6.263], [10.467, 1.829, 11.457], [1.934, 7.342, 10.622], [5.533, 2.681, 6.6], [7.373, 4.471, 5.96], [2.384, 2.802, 8.816], [6.502, 5.242, 15.406], [9.27, 3.953, 10.306], [5.138, 4.969, 11.611], [10.433, 10.126, 8.491], [2.914, 8.494, 12.67], [8.648, 1.17, 9.703], [9.326, 7.952, 10.169], [3.149, 1.604, 9.591], [8.021, 7.479, 9.317], [9.747, 3.645, 5.312], [7.304, 3.575, 8.405], [9.928, 2.061, 5.692], [5.798, 6.412, 11.908], [0.192, 8.142, 12.442], [4.35, 5.27, 8.72], [6.373, 3.944, 7.111], [1.739, 6.253, 13.127], [0.784, 9.171, 7.479], [3.167, 4.187, 8.601], [2.207, 4.749, 12.791], [0.946, 4.141, 11.963], [6.188, 0.344, 5.582], [8.029, 0.079, 7.427], [1.421, 7.861, 8.165], [0.193, 3.295, 10.833], [2.064, 2.247, 7.353], [4.922, 0.519, 7.934], [4.277, 8.463, 13.565], [10.311, 8.581, 6.342], [8.949, 4.845, 6.093], [3.718, 6.763, 8.8], [4.801, 3.545, 16.525], [7.972, 7.819, 12.429], [8.545, 4.533, 8.968], [4.173, 0.29, 9.397], [1.906, 10.106, 6.796], [2.13, 1.106, 6.219], [9.022, 1.101, 11.334], [5.07, 1.144, 6.434], [5.334, 5.141, 7.452], [1.7, 7.579, 12.205], [5.544, 8.848, 12.558], [5.261, 0.427, 10.513], [7.847, 5.886, 9.481], [7.746, 10.481, 5.821], [3.649, 1.097, 5.636], [9.071, 6.394, 5.588], [5.235, 4.77, 9.987], [6.002, 3.836, 12.287], [9.815, 1.931, 7.321], [0.899, 1.515, 5.221], [4.005, 9.722, 14.513], [9.45, 4.824, 7.65], [9.256, 0.728, 8.26], [8.181, 7.773, 7.748], [7.981, 8.925, 5.382], [3.543, 4.876, 11.891], [7.947, 1.936, 12.135], [8.751, 1.072, 5.104], [6.348, 3.944, 16.3], [6.746, 8.14, 10.111], [1.007, 3.204, 9.485], [1.813, 6.113, 20.205], [7.061, 9.173, 23.467], [5.419, 7.762, 18.565], [8.811, 6.588, 22.368], [5.308, 1.337, 22.365], [3.628, 5.226, 19.75], [5.308, 6.586, 22.369], [3.937, 0.936, 18.012], [7.184, 4.927, 19.672], [9.148, 1.992, 17.128], [9.974, 2.192, 18.968], [5.811, 0.36, 15.976], [1.807, 10.468, 23.836], [6.981, 6.423, 18.267], [0.064, 5.18, 21.888], [3.35, 3.645, 18.688], [0.06, 9.175, 23.467], [1.808, 6.587, 22.372], [0.056, 10.429, 21.883], [2.368, 8.927, 19.499], [5.435, 3.991, 20.031], [3.557, 10.424, 21.881], [0.06, 3.923, 23.469], [7.06, 2.45, 22.077], [1.807, 2.773, 23.893], [6.822, 3.801, 17.868], [8.722, 7.608, 18.398], [0.422, 1.606, 14.746], [0.837, 4.346, 16.108], [8.811, 8.024, 23.895], [7.119, 8.921, 18.118], [5.308, 10.465, 23.838], [7.185, 10.29, 19.753], [0.06, 7.706, 22.077], [8.838, 3.789, 19.706], [8.716, 10.328, 15.762], [8.807, 10.466, 23.842], [3.599, 0.02, 19.793], [8.81, 1.338, 22.367], [3.56, 9.173, 23.466], [0.389, 9.597, 19.94], [1.809, 8.027, 23.896], [8.777, 1.152, 20.27], [5.297, 9.242, 19.889], [7.061, 10.423, 21.882], [3.558, 7.699, 22.08], [6.88, 1.126, 18.229], [8.848, 9.033, 19.955], [5.253, 6.516, 20.215], [5.043, 2.666, 18.542], [0.059, 2.457, 22.074], [0.122, 0.37, 16.411], [1.73, 0.818, 20.257], [7.06, 7.7, 22.078], [8.806, 5.215, 23.839], [2.186, 8.029, 17.62], [8.777, 6.364, 20.212], [0.302, 7.976, 18.559], [5.309, 2.773, 23.892], [3.556, 5.172, 21.886], [0.022, 5.181, 19.749], [3.692, 6.502, 18.048], [7.057, 5.174, 21.884], [3.558, 2.45, 22.078], [5.307, 5.214, 23.842], [3.558, 3.922, 23.469], [8.811, 2.774, 23.895], [1.806, 1.339, 22.364], [5.258, 1.276, 20.246], [5.31, 8.024, 23.892], [7.06, 3.921, 23.467], [1.809, 5.216, 23.848], [1.498, 6.896, 16.08], [2.547, 3.98, 14.156], [9.237, 5.517, 14.578], [6.329, 2.271, 10.611], [10.333, 0.131, 18.392], [3.753, 5.556, 15.683], [1.846, 9.745, 16.505], [7.165, 2.727, 15.468], [3.951, 0.049, 16.179], [1.197, 1.942, 17.196], [7.455, 7.135, 14.835], [3.21, 1.624, 15.462], [0.852, 3.492, 19.439], [10.297, 5.98, 16.049], [9.76, 5.632, 17.869], [9.09, 7.55, 16.353], [7.857, 3.772, 13.556], [7.531, 1.092, 16.45], [3.308, 9.363, 9.375], [1.646, 2.723, 15.535], [4.641, 7.178, 14.435], [4.139, 8.846, 17.281]]}, "structure_after_r2SCAN": {"cell_angstrom": [10.5, 10.5, 29.0], "elements": "Si O Si Si Si O O O O Si O O Si O O O O O Si O O Si O O Si Si O Si O Si O O O O Si O O Si O Si O O O Si Si O Si Si Si O Si O O O Si O O O O O O O O Si O O O O O Si O O O Hf Hf Hf Hf Hf Hf O Hf O Hf O O O O O Hf Hf O O O O Hf O O O Hf O O O O O Hf O O O O Hf Hf Hf Hf O O O O O O O O Hf O Hf O O O Hf O O O O Hf O O O O Hf O Hf O O Hf O O O O Ca O Ca O O Ta O Ca O O Ta O O Ca Ta O Ta O O", "tags": "1111011000111011111000110010011000100100011110010011110001100100001101111212212111112121222112222111121212112122121122111121122111221122222212221111111111111111111111", "positions_angstrom": [[9.252, 8.59, 11.699], [9.048, 10.164, 11.794], [6.392, 7.957, 11.686], [2.64, 7.884, 9.259], [8.864, 7.868, 6.263], [10.448, 1.896, 11.494], [1.908, 7.364, 10.608], [5.533, 2.681, 6.6], [7.373, 4.471, 5.96], [2.384, 2.802, 8.816], [6.131, 5.403, 15.366], [9.281, 3.991, 10.284], [5.086, 5.061, 11.636], [10.433, 10.126, 8.491], [2.874, 8.618, 12.581], [8.673, 1.204, 9.694], [9.257, 8.041, 10.166], [3.18, 1.619, 9.587], [7.977, 7.507, 9.319], [9.747, 3.645, 5.312], [7.304, 3.575, 8.405], [9.928, 2.061, 5.692], [5.736, 6.508, 11.945], [0.154, 8.261, 12.396], [4.35, 5.27, 8.72], [6.373, 3.944, 7.111], [1.688, 6.385, 13.126], [0.784, 9.171, 7.479], [3.167, 4.187, 8.601], [2.152, 4.877, 12.793], [0.918, 4.251, 11.942], [6.188, 0.344, 5.582], [8.029, 0.079, 7.427], [1.421, 7.861, 8.165], [0.187, 3.346, 10.844], [2.064, 2.247, 7.353], [4.922, 0.519, 7.934], [4.184, 8.675, 13.546], [10.311, 8.581, 6.342], [8.949, 4.845, 6.093], [3.718, 6.763, 8.8], [4.466, 3.708, 16.498], [7.904, 7.925, 12.409], [8.533, 4.553, 8.964], [4.18, 0.283, 9.394], [1.906, 10.106, 6.796], [2.13, 1.106, 6.219], [8.994, 1.193, 11.336], [5.07, 1.144, 6.434], [5.334, 5.141, 7.452], [1.654, 7.686, 12.171], [5.502, 8.962, 12.567], [5.27, 0.397, 10.51], [7.838, 5.908, 9.483], [7.746, 10.481, 5.821], [3.649, 1.097, 5.636], [9.071, 6.394, 5.588], [5.216, 4.819, 10.016], [5.924, 3.92, 12.325], [9.815, 1.931, 7.321], [0.899, 1.515, 5.221], [3.82, 9.941, 14.447], [9.45, 4.824, 7.65], [9.256, 0.728, 8.26], [8.181, 7.773, 7.748], [7.981, 8.925, 5.382], [3.491, 4.988, 11.894], [7.912, 2.056, 12.101], [8.751, 1.072, 5.104], [6.01, 4.114, 16.268], [6.675, 8.154, 10.085], [1.021, 3.192, 9.512], [1.473, 6.369, 20.192], [6.712, 9.418, 23.459], [5.082, 8.009, 18.551], [8.462, 6.834, 22.36], [4.96, 1.582, 22.357], [3.287, 5.466, 19.739], [4.96, 6.832, 22.361], [3.628, 1.145, 17.97], [6.846, 5.179, 19.649], [8.854, 2.249, 17.127], [9.65, 2.446, 18.986], [5.524, 0.587, 15.996], [1.459, 10.713, 23.828], [6.642, 6.667, 18.233], [-0.285, 5.426, 21.881], [3.022, 3.876, 18.683], [-0.289, 9.421, 23.46], [1.46, 6.832, 22.364], [-0.292, 10.675, 21.876], [2.036, 9.19, 19.462], [5.106, 4.249, 20.003], [3.209, 10.67, 21.873], [-0.289, 4.169, 23.462], [6.712, 2.695, 22.07], [1.458, 3.019, 23.885], [6.493, 4.034, 17.834], [8.389, 7.855, 18.37], [0.123, 1.878, 14.716], [0.539, 4.601, 15.952], [8.462, 8.27, 23.887], [6.79, 9.172, 18.104], [4.96, 10.711, 23.83], [6.852, 10.522, 19.751], [-0.288, 7.951, 22.07], [8.499, 4.04, 19.683], [8.442, 10.569, 15.782], [8.459, 10.712, 23.834], [3.246, 0.288, 19.782], [8.462, 1.583, 22.359], [3.211, 9.418, 23.458], [0.047, 9.847, 19.927], [1.461, 8.272, 23.888], [8.453, 1.389, 20.264], [4.951, 9.504, 19.852], [6.713, 10.668, 21.874], [3.21, 7.945, 22.072], [6.573, 1.371, 18.251], [8.518, 9.283, 19.927], [4.912, 6.767, 20.197], [4.712, 2.902, 18.536], [-0.29, 2.703, 22.067], [-0.169, 0.637, 16.4], [1.377, 1.075, 20.246], [6.712, 7.945, 22.07], [8.458, 5.461, 23.831], [1.849, 8.269, 17.602], [8.43, 6.618, 20.184], [-0.038, 8.23, 18.534], [4.961, 3.019, 23.884], [3.207, 5.418, 21.878], [-0.311, 5.432, 19.748], [3.346, 6.735, 18.036], [6.708, 5.419, 21.876], [3.21, 2.696, 22.07], [4.959, 5.46, 23.834], [3.21, 4.167, 23.461], [8.462, 3.02, 23.887], [1.458, 1.584, 22.356], [4.888, 1.54, 20.235], [4.961, 8.27, 23.884], [6.711, 4.167, 23.459], [1.461, 5.462, 23.84], [1.158, 7.157, 16.058], [2.454, 4.158, 14.184], [8.899, 5.728, 14.563], [6.208, 2.317, 10.705], [10.044, 0.394, 18.372], [3.54, 5.801, 15.672], [1.536, 9.983, 16.473], [6.859, 2.913, 15.453], [3.663, 0.252, 16.144], [0.933, 2.211, 17.164], [7.088, 7.286, 14.819], [2.902, 1.779, 15.378], [0.527, 3.752, 19.442], [9.976, 6.222, 16.021], [9.477, 5.857, 17.839], [8.743, 7.761, 16.321], [7.752, 3.884, 13.607], [7.237, 1.31, 16.476], [3.301, 9.368, 9.362], [1.382, 2.951, 15.509], [4.534, 7.422, 14.466], [3.82, 9.044, 17.221]]}, "run_times": ["melt and quench of 2 cells with the learned potential PET-MAD, 64 runs (166 atoms): 2,098 to 5,606 s each on 4 vCPUs (AMD EPYC, Intel Xeon).", "r²SCAN relaxation, 128 runs (166 atoms): 123 to 838 s each on 16 vCPUs (AMD EPYC, Intel Xeon).", "HSE06 single point, 4 runs (166 atoms): 647 to 908 s each on 16 vCPUs (AMD EPYC, Intel Xeon)."]}